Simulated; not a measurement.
{"fragment": "RhF", "formula": "RhF", "covered_by": "B*, 24 in the cell, or 23.8 a nm²", "face": "Rh(111)", "about": "Part of a network of reactions for the thermal atomic layer deposition of Rh on itself. The slab was cut from the crystal at rev-vdW-DF2's lattice (a = 3.811 Å), and is 6.6 Å thick, with its lowest 50% of atoms held. In rev-vdW-DF2's tests of this slab with Cl, CO and an adatom, a finer k-mesh than the energies' moved an energy of adsorption by up to 0.01 eV (0.6%), a wider cell (where the site was the same) by 0.04 eV (2.1%), and more held layers by 0.06 eV (3.0%), where the percentages are of those energies' mean size. The clean slab has no moment in rev-vdW-DF2, but r²SCAN+rVV10 has a magnetic state that is 3 meV an atom lower, which isn't used.", "method": "Plane-wave PAW DFT in our DFT code. rev-vdW-DF2 made the structures and vibrations, from starts that learned potentials proposed, and r²SCAN+rVV10, optB88-vdW and RPBE are single points on those structures. optB88-vdW is close kin to rev-vdW-DF2, so their agreement shows little. RPBE has no dispersion, so it binds large fragments too weakly, to the slab and to each other. A star marks what is adsorbed. Energies are electronic, with no zero-point energy unless they say so. PET-MAD ran with D3 dispersion. The slab is Rh64, with its lowest 32 atoms held, in a cell of 1.01 nm² by 25 Å, with a dipole correction. Its k-mesh is 2×2 shifted for structures and 3×3 shifted for energies, which are extrapolated from a Gaussian smearing of 0.2 eV. Each energy had a search for lower electronic states. rev-vdW-DF2's also tested for a magnet, and the other methods have spin only where it found one. In a bond or a structure the slab's atoms are marked (s) and the layer's (l), and z is from the slab's highest atom under the layer alone. Atoms count as bonded within 1.22 times the sum of their covalent radii plus 0.1 Å, and hollows of different stacking aren't told apart. Wavenumbers are with the slab held still, so by the reduced mass the stretch of a bond to one of its atoms is too low, by up to about half where that atom is much the lighter. The layer is held still too, so the stretch of a heavy atom's bond to one of its light atoms can be several times too low. The layer serves as the surface. Its atoms stay near their places in the lowest arrangement found in which all touch the slab, and none of the slab's moves by over about 1.8 Å. Each energy is taken against that layer alone. Whatever the equation names is added to the whole layer. Whether such a layer would form, or last at a process's temperature, isn't tested here.", "the_layer_alone_in_rev-vdW-DF2": {"copies_by_their_bonds": {"B to 3 Rh": 8, "B to 6 Rh": 6, "B to 4 Rh": 4, "B to 2 Rh": 3, "B to 5 Rh": 2, "B to 1 Rh": 1}, "contacts_of_bonding_length_between_copies": {"B–B": 23}, "copies_under_a_slab_atom": 8, "it_rebuilds_the_face": "It moves atoms of the slab by up to about 1.7 Å."}, "known_errors": ["Against 9 binding energies of H, O and small molecules on Ru, Rh and Ir, derived from measurements, the mean absolute error was 0.33 eV (29% of the mean size) in rev-vdW-DF2, 0.49 (43%) in r²SCAN+rVV10, 0.33 (29%) in optB88-vdW and 0.29 (25%) in RPBE. In rev-vdW-DF2, all of them were too strong. RPBE's error is mostly that of NH₃ and two alkanes, which it binds too weakly or not at all. In rev-vdW-DF2, 7 differences between them of over 0.2 eV (0.61 on average) were 25% off, and 100% had the right sign. So rev-vdW-DF2 missed our pass mark (0.2 eV and 25%, with differences under 50% off and 85% right in sign). Trends between faces are barely tested. No measured case had a halogen, a precursor or a large ligand, or was on Mo or a compound.", "In all 26 whole reactions that were checked against tabulated enthalpies (of metal halides, carbonyls and RuO₄), all four methods put the way from the gaseous precursor to the film too far uphill, by a mean 1.6 to 1.9 eV a molecule (47% to 57% of the mean size). Their spread doesn't show this error, and how it's shared among the steps is unknown.", "That check is of clean faces. Among spectators only two values were checked, water's binding among O on Ru and CO's barrier to burning among O on Rh (with 0.44 of a layer, against the measured 0.5), and the mean absolute error was 0.18 eV (20% of the mean size) in rev-vdW-DF2, 0.33 (37%) in r²SCAN+rVV10, 0.18 (21%) in optB88-vdW and 0.27 (30%) in RPBE. These are too few for a pass.", "A lower arrangement may exist. A fragment that is no step's reactant has seldom had such a start.", "Of 161 random states and tops on covered faces, a search twice as long from another seed found one lower by over 0.1 eV for 29 (18%), by 1.12 eV at most, and only a higher one for 25. It found one for 1 of the 2 that had none.", "In 14 random cases with no spin in the narrower cells, VASP's r²SCAN+rVV10 gave the saddles' heights over their two ends within 0.008 eV of this program's on average (1.0% of their mean size), and 0.04 eV at worst."], "search": "The learned potential PET-MAD relaxed 40 starts, and then 16 changes to the lowest. Another learned potential relaxed the lowest again, with more starts. DFT relaxed 4 of the proposed structures.", "reaction": "Rh(solid) + HF(g) → RhF* + 0.5 H2(g)", "its_energy_eV": {"covered": {"r²SCAN+rVV10": -0.96, "optB88-vdW": -1.0, "RPBE": -0.75, "signs": "agree"}, "clean": {"rev-vdW-DF2": 1.03, "r²SCAN+rVV10": 1.02, "optB88-vdW": 0.92, "RPBE": 1.01}}, "rise_from_the_clean_face_eV": {"rev-vdW-DF2": -1.95, "r²SCAN+rVV10": -1.97, "optB88-vdW": -1.92, "RPBE": -1.76, "range": "0.21 eV, 11% of their mean size (0.05 eV without RPBE)", "signs": "agree"}, "in_rev-vdW-DF2": {"bonded": "Rh to 2 B and 4 Rh; F to 1 B", "bonded_on_the_clean_face": "Rh to 3 Rh", "bonds_to_the_slab_Å": {"Rh1–B(l)": [1.94, 2.11], "Rh1–Rh(s)": [2.71, 2.72, 2.73, 2.87], "F2–B(l)": [1.41]}, "bader_charge_e": -0.91, "bader_charges_e": {"Rh1": -0.07, "F2": -0.83}, "work_function_eV": {"the_layer_alone": 5.34, "with_it": 5.26}, "structure_Å": "Rh1 0.00 0.00 1.02; F2 1.78 -1.32 1.98; Rh(s) 0.80 -1.43 -1.15; Rh(s) -0.43 1.14 -1.42; Rh(s) 2.25 0.75 -0.30; Rh(s) -2.14 -1.34 -0.35; B(l) -1.73 0.66 0.43; B(l) 0.47 1.96 0.38; B(l) 2.42 -1.31 0.74"}, "doubts": ["Some of these results are doubtful; see the notes after them."], "notes_on_the_results": {"doubts": ["RhF* moves distant atoms of the slab or the layer by up to 1.25 Å, so its energy may include a change of the face itself.", "RhF* is 0.57 eV higher in rev-vdW-DF2 in the lowest pose found with no bond past the usual limit."]}, "run_times": ["a search for a fragment's layers with the learned potential PET-MAD (88 atoms): 3,239 s on 16 vCPUs (AMD EPYC).", "anneals by molecular dynamics, and relaxations with a learned potential, and not DFT (88 atoms): 125 s on one shared H100.", "relaxations with a learned potential, and not DFT, 2 runs (88 to 90 atoms): 2 to 14 s each on one shared H100.", "rev-vdW-DF2 relaxation of a slab in our DFT code, 9 runs (88 to 90 atoms): 79 to 732 s each on 16 vCPUs (AMD EPYC, Intel Xeon).", "rev-vdW-DF2 single point on a slab in our DFT code, with a search for lower electronic states, 6 runs (88 to 90 atoms): 64 to 722 s each on 16 vCPUs (AMD EPYC, Intel Xeon).", "a search for a fragment's poses with the learned potential PET-MAD (90 atoms): 244 s on 16 vCPUs (AMD EPYC).", "r²SCAN+rVV10 single point on a slab in our DFT code, with a search for lower electronic states, 3 runs (88 to 90 atoms): 220 to 368 s each on 16 vCPUs (AMD EPYC, Intel Xeon).", "optB88-vdW single point on a slab in our DFT code, with a search for lower electronic states, 3 runs (88 to 90 atoms): 68 to 376 s each on 16 vCPUs (AMD EPYC, Intel Xeon).", "RPBE single point on a slab in our DFT code, with a search for lower electronic states, 3 runs (88 to 90 atoms): 50 to 156 s each on 16 vCPUs (AMD EPYC, Intel Xeon).", "rev-vdW-DF2 force constants of an adsorbate by finite differences in our DFT code (90 atoms): 279 s on 16 vCPUs (AMD EPYC)."]}